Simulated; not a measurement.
{"formula": "In(TeO3)F", "space_group": "P2_1/c", "property": "lattice thermal conductivity", "of": {"temperature_K": 600}, "method": {"name": "the phonons' Boltzmann equation with three-phonon, four-phonon and isotope scattering, and wave-like tunnelling between branches, on forces from r²SCAN+rVV10", "program": "The DFT code, phono3py 4.13 and FourPhonon 1.3, with our own scripts for the force constants", "known_error": "Our test against measurement left out runs that failed such a check."}, "notes": ["Wavevectors q are in the reciprocal axes of the conventional cell.", "The values leave out spin–orbit coupling.", "The remaining notes are on the crystal's structure and ground state.", "The gap in r²SCAN+rVV10 is typically 20 to 30% too narrow, by our tests."], "caution": "Some of these results are doubtful; see the notes after them.", "values": {"conductivity_W_per_m_K": null}, "structure": {"cell": {"a": 8.135, "b": 5.359, "c": 7.87, "beta": 88.37}, "sites": [["In", "4e", 0.1379, 0.2276, 0.3238], ["Te", "4e", 0.2974, 0.706, 0.1359], ["O", "4e", 0.0988, 0.5994, 0.668], ["O", "4e", 0.161, 0.0766, 0.5695], ["O", "4e", 0.2707, 0.5656, 0.3576], ["F", "4e", 0.3777, 0.051, 0.2781]], "relaxed_in": "r²SCAN+rVV10", "starting_structure": "a measured one from the Crystallography Open Database"}, "ground_state": {"method": "r²SCAN+rVV10", "program": "dft", "energy_above_hull_meV_per_atom": 0, "magnetic_order": "none"}, "notes_on_the_results": {"notes": ["The conductivity isn't settled, since much of the heat would pass by tunnelling between modes, which this method overestimates in a crystal of weakly bound layers, chains or molecules.", "The solution itself came to 1.79 W/(m K), as a mean over directions. That and the figures below may be far off, and count as no values. The force constants were fitted to the forces in 70 randomly displaced supercells, with Born charges found by perturbation theory with r²SCAN.", "By direction, the solution came to 0.93 W/(m K) along a, 2.31 along b and 2.14 along c, and its principal values are 0.90, 2.17 and 2.31. The lowest lies 8° from the normal to b and c. The lowest isn't settled, since much of it is tunnelling between modes, which this method overestimates across weakly bound layers or chains.", "The heat capacity is 2.71 MJ/(m³ K). In displacements as large as classical thermal motion's, the cubic forces are 22% of the harmonic ones. The strongest bonds set that figure, which says little of a loosely held atom. Over all the modes, most of which carry little heat, the phonons' widths are on average 5.3% of their frequencies. Four-phonon collisions make 12% of the scattering of those that carry the heat.", "Half of the heat is carried by phonons below 40 cm⁻¹, and nine tenths below 139, in a spectrum that reaches 733 and whose widest gap runs from 439 to 481. Half is carried by free paths of over 13 nm, in modes that hold 0.83% of the heat capacity. Half is carried by phonons that are faster than 2.0 km/s, and half by those that live longer than 5.7 ps. These medians follow whichever modes still carry the heat, so more scattering can raise them.", "By frequency, in steps of 50 cm⁻¹ from zero, the shares of the heat are 63, 23, 5, 2, 1 and 2%, with 5% above 300. By branch, counted from the lowest at each wavevector, the first 6 carry 28, 27, 18, 4, 2 and 3%, and the other 66 together 19%.", "These are the 8 modes with the largest shares of the heat on this mesh of 225 wavevectors, each with its number of equivalent wavevectors, its frequency, speed and lifetime, and their joint share: branch 3 at q = (1/5, 0, 0), ×2, 30 cm⁻¹, 3.3 km/s, 14 ps, 2.5%; branch 1 at q = (1/5, 1/9, 0), ×4, 20 cm⁻¹, 2.2 km/s, 20 ps, 2.4%; branch 2 at q = (0, 0, 1/5), ×2, 22 cm⁻¹, 2.5 km/s, 23 ps, 2.4%; branch 2 at q = (0, 1/9, 1/5), ×4, 30 cm⁻¹, 2.7 km/s, 12 ps, 2.4%; branch 2 at q = (0, 1/9, 0), ×2, 18 cm⁻¹, 2.6 km/s, 28 ps, 2.3%; branch 3 at q = (0, 1/9, 0), ×2, 29 cm⁻¹, 4.0 km/s, 11 ps, 2.2%; branch 2 at q = (1/5, 0, 0), ×2, 14 cm⁻¹, 1.6 km/s, 52 ps, 2.2%; branch 1 at q = (0, 0, 1/5), ×2, 15 cm⁻¹, 2.0 km/s, 30 ps, 2.0%. The modes nearest Γ also stand for the longer waves that the mesh misses, so their shares, and those of the lowest frequencies, depend on the mesh.", "It would be 11% higher without four-phonon scattering, the same with one isotope of each element, and the same by relaxation times, which treat every collision as resisting the flow. Tunnelling between modes gives 25% of it, or 0.46 W/(m K), which is left out of the shares of the heat above. Our own correction for the longest sound waves, which phono3py's mesh samples poorly, gives 11% of the conductivity. In grains of 100 nm, whose walls scatter every phonon, it is 1.55 W/(m K), or 87% as much. Of the heat in those grains, tunnelling aside, half is carried below 44 cm⁻¹ and nine tenths below 177, and the lowest three branches carry 67%. Tunnelling isn't calculated again for the mean values without four-phonon scattering, with one isotope of each element and in grains, but is held at 0.46 W/(m K).", "By the fitted force constants, the lowest optical mode at Γ is 49 cm⁻¹, with 51% of its kinetic energy on In, 25% on Te, 14% on O and 10% on F; and the lowest mode of the waves that double the cell, at q = (1/2, 0, 0), is 19 cm⁻¹, moving the atoms mostly along b, with 39% of its kinetic energy on In, 39% on Te and 16% on O. Under 40 cm⁻¹ the fit can be off by tens of cm⁻¹, and can hide a weak instability.", "At 600 K its phonons are strongly damped. Heat then also shifts their frequencies, which is left out, and can change the value by a third or more.", "A separate calculation of its harmonic spectrum, by frozen waves, found no imaginary mode at its own wavevectors."]}, "run_times": {"this_property": ["Drawing of randomly displaced supercells: 3 s on 4 vCPUs (Intel Xeon).", "r²SCAN+rVV10 single point, 74 runs: from 9 s (72 atoms, 4 k-points) to 52 s (120 atoms, 2×2×2 k-mesh) on 16 vCPUs (AMD EPYC), summing to 20 min.", "r²SCAN DFPT permittivity and Born charges with their ground state (24 atoms, 24 k-points, further k-points of its own for the field's response): 19 s on 16 vCPUs (AMD EPYC).", "phono3py and FourPhonon, phonon Boltzmann transport with three-phonon scattering and randomly sampled four-phonon processes, after a fit of force constants to given forces (24 atoms, 225 three-phonon q-points): 5.2 min on 16 vCPUs (AMD EPYC).", "Together these used 6.9 vCPU-hours."]}}